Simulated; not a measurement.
{"material": "amorphous SiO₂/largely crystalline HfO₂ with an oxide layer of 50% Mg and 50% Sr, at 10.9×10¹⁴ cations/cm²", "family": "thinner and thicker dipole layers between amorphous silica and largely crystalline hafnia", "design": {"dopant": "Mg", "codopant": "Sr", "share": 50, "cations": 12}, "added_cations_1e14_per_cm2": {"Mg": 5.44, "Sr": 5.44}, "method": "Learned potentials made this structure. NEP89 quenched the two films, and PET-MAD relaxed them, and then, with every mass set to 25 u, melted the middle of the stack at 5000 K, held it at 3200 K for 4.5 ps, cooled it to 1400 K in 9 ps and then to 100 K, and relaxed it. r²SCAN at 500 eV (PAW, Γ point, dipole correction) then relaxed it for up to 12 steps, towards 0.12 eV/Å. Atoms tagged 0 stayed where the potentials put them, and those tagged 2 moved as one body. The undoped stacks' and crystalline oxides' values were calculated beforehand in the DFT code, with the same PAW files. A threshold shift is the vacuum step of a blank, which is the same stack with a layer of HfO₂, less this stack's. The blank's layer has as many cations as this one. What HSE06 adds to the blank is taken from a blank with eight. No cell was tested for whether bonds still join the silica to the hafnia.", "check_against_measurements": "At this dose the method failed its check. With La, Al and Y, mean shifts from the blank were 0.37 V off, where predicting no shift gives 0.29, though the three came out in the measured order. From the stack with no layer, which wasn't the check's zero, they were 0.20 V off. The measured values were interpolated or scaled from other doses, and the other elements and quantities are unchecked at this one. Measured with Mg alone, in other stacks: −0.2 V (Ritzenthaler et al., ICICDT 2015) and −0.5 V (Sato et al., VLSI Symposium 2008), both at unknown doses. Measured with Sr alone, in other stacks: the most negative of five caps of unknown dose (Kirsch et al., Applied Physics Letters, 2008), whose shifts were 0.25 to 0.6 V in size (Sivasubramani et al., VLSI Symposium 2007).", "limits": "There is no silicon channel, gate metal or fixed charge, and the layer was put at the interface by hand. The potentials have no explicit long-range electrostatics. PET-MAD's energies favour large dipoles more than r²SCAN's do, so it probably exaggerates differences between layers. The slab's free faces can set its gap. The melt's height is fixed by an assumed volume for each oxide, which the added thickness mostly repeats.", "note": "This is one small glass. Its step scatters from glass to glass by 0.6 to 1.2 V, depending on the layer, so only the mean of many is a prediction. A state's shares are as the DFT code divides it among the atoms, and another division would give other shares.", "zero_of_the_shifts": "The blank only adds HfO₂ to HfO₂, which should shift nothing, yet its vacuum step lies 0.41 ± 0.05 V from that of the stack with no layer, for an unknown cause. So the zero of these shifts is unsure by about that much, and those from the blank were mostly more negative than the measured ones.", "threshold_shift_of_all_cells_V": {"mean": -1.234, "standard_error": 0.091, "cells": 128, "mean_from_the_stack_with_no_layer": -0.824}, "r2SCAN": {"vacuum_step_hafnia_less_silica_eV": -1.576, "slab_gap_eV": 4.21, "highest_filled_state_shares": {"Si": 0.0, "O": 0.94, "Hf": 0.03, "Sr": 0.01, "Mg": 0.01}, "lowest_empty_state_shares": {"Si": 0.0, "O": 0.4, "Hf": 0.6, "Sr": 0.0, "Mg": 0.0}, "threshold_shift_V": -0.417, "largest_force_left_eV_per_angstrom": 0.07, "dopants": {"Mg": {"effective_coordination_number": 3.98, "oxygen_bond_angstrom": 1.98, "share_of_its_oxygens_on_Si": 0.5, "share_of_its_oxygens_on_Hf": 0.5}, "Sr": {"effective_coordination_number": 6.07, "oxygen_bond_angstrom": 2.577, "share_of_its_oxygens_on_Si": 0.45, "share_of_its_oxygens_on_Hf": 0.55}}, "Si_O_Si_bridges": 42, "oxygens_on_one_Si": 12, "O_O_bonds": 0}, "structure_from_the_learned_potentials": {"cell_angstrom": [10.5, 10.5, 30.0], "elements": "Si Si Si O O Si O Si O O O O O Si O Si O Si O O O Si O O Si O O O O O Si Si Si O Si Si O Si O O O O Si O Si O O O O O Si Si O O O Si Si O O O Si O O Si O O O O O O O O O O Hf O Hf Hf Hf O O Hf O O O O O O Hf Hf O Hf Hf O O Hf Hf O O Hf Hf Hf O O O Hf O Hf O Hf Hf O O O O O Hf O O Hf O O O O O O O O O O Hf O O O O O Hf O O Hf O O O Hf Sr Sr Sr O O Mg Mg Sr Sr O Mg Mg O O O O O O O Mg Mg Sr O O", "tags": "011111111000010101011101111100100011001111100111110000000001000010010111211122221121122112212122121221212111221211121122111121211211222121222221111111111111111111111111", "positions_angstrom": [[6.223, 4.49, 6.75], [8.241, 3.111, 11.25], [1.639, 1.582, 13.689], [3.09, 1.624, 12.907], [7.584, 10.312, 16.161], [2.696, 5.254, 10.136], [1.294, 4.61, 9.573], [4.551, 5.936, 15.58], [9.592, 7.23, 13.294], [4.187, 0.811, 6.1], [7.568, 8.087, 6.202], [6.368, 3.982, 8.278], [7.666, 4.291, 6.002], [3.984, 5.52, 12.788], [9.73, 7.758, 7.683], [4.38, 0.849, 12.285], [4.166, 2.169, 8.294], [9.552, 0.552, 12.389], [9.373, 4.705, 7.937], [0.577, 1.108, 12.524], [4.334, 9.776, 12.884], [3.26, 8.536, 12.642], [4.89, 8.663, 6.555], [6.857, 7.281, 12.749], [9.657, 7.854, 11.809], [6.32, 5.985, 10.371], [8.55, 7.238, 10.799], [6.545, 8.921, 10.763], [3.679, 10.112, 8.393], [10.27, 10.38, 7.41], [6.923, 9.405, 9.224], [9.988, 9.17, 8.424], [6.169, 7.696, 7.01], [6.127, 0.39, 8.575], [6.948, 7.289, 11.153], [5.871, 4.512, 9.789], [9.416, 6.224, 5.653], [9.2, 7.764, 6.148], [1.211, 2.999, 14.35], [2.664, 5.153, 11.805], [5.198, 4.552, 12.607], [0.557, 7.393, 11.121], [1.691, 8.083, 10.174], [8.571, 9.499, 9.101], [10.389, 3.931, 8.949], [4.098, 7.143, 12.503], [8.625, 1.504, 11.433], [9.454, 3.62, 10.25], [4.185, 4.633, 9.75], [9.59, 9.498, 11.833], [9.216, 4.729, 6.307], [3.746, 9.859, 6.773], [6.428, 7.874, 8.634], [5.076, 3.48, 6.145], [2.205, 9.547, 6.233], [0.645, 10.102, 6.077], [0.906, 2.618, 6.408], [0.977, 9.071, 9.044], [0.717, 1.18, 5.605], [6.736, 3.352, 10.602], [3.995, 2.358, 6.674], [5.842, 6.102, 6.712], [2.51, 2.918, 6.282], [4.596, 0.791, 9.056], [4.365, 0.878, 10.648], [0.59, 2.769, 8.028], [10.373, 3.712, 5.731], [2.599, 8.943, 11.204], [10.183, 8.895, 5.382], [3.474, 5.409, 14.38], [5.76, 1.346, 12.897], [9.173, 4.948, 15.006], [9.705, 4.701, 22.796], [6.09, 5.76, 15.094], [9.657, 5.74, 16.725], [2.987, 3.655, 19.279], [0.956, 0.566, 23.089], [6.205, 8.475, 24.186], [2.701, 3.228, 24.188], [6.205, 9.948, 22.797], [8.11, 4.383, 17.491], [9.678, 1.758, 20.432], [6.205, 1.976, 22.603], [10.136, 1.1, 18.664], [4.248, 6.111, 20.833], [4.453, 1.932, 24.561], [0.955, 1.936, 24.561], [4.434, 1.159, 20.916], [6.303, 1.894, 20.339], [9.705, 3.23, 24.188], [2.706, 9.951, 22.802], [9.723, 7.274, 20.456], [6.202, 3.227, 24.188], [2.604, 0.931, 18.704], [0.955, 7.184, 24.562], [9.708, 8.479, 24.19], [4.382, 10.112, 18.229], [2.705, 1.979, 22.603], [4.458, 4.794, 16.856], [4.455, 0.565, 23.088], [4.453, 5.813, 23.082], [8.057, 8.972, 17.529], [6.208, 7.225, 22.599], [6.193, 6.114, 18.748], [7.951, 1.932, 24.559], [0.933, 10.035, 18.61], [2.596, 6.278, 18.756], [2.561, 1.961, 20.436], [7.956, 7.182, 24.555], [0.954, 5.818, 23.085], [7.663, 4.865, 19.364], [0.951, 4.379, 24.615], [5.801, 3.792, 19.751], [1.006, 0.657, 20.93], [6.637, 2.719, 15.409], [4.454, 4.373, 24.609], [1.13, 4.726, 19.233], [1.011, 6.057, 20.946], [9.711, 1.981, 22.605], [2.706, 8.477, 24.188], [10.121, 9.338, 17.339], [5.776, 1.205, 18.537], [8.531, 8.519, 19.549], [7.905, 0.699, 20.945], [7.953, 4.374, 24.611], [8.058, 6.093, 20.964], [9.707, 9.951, 22.801], [3.848, 8.88, 19.878], [8.18, 3.086, 20.15], [6.204, 4.698, 22.796], [2.671, 7.46, 20.506], [6.067, 9.06, 18.167], [4.456, 7.18, 24.555], [2.704, 7.228, 22.601], [9.716, 7.23, 22.602], [4.445, 0.293, 16.315], [7.954, 5.813, 23.084], [0.905, 8.478, 19.95], [2.702, 4.701, 22.8], [7.955, 0.563, 23.088], [4.457, 9.622, 24.613], [7.954, 9.623, 24.614], [0.957, 9.627, 24.618], [4.478, 5.151, 19.013], [2.562, 2.648, 16.579], [6.782, 9.669, 13.744], [6.219, 8.05, 20.359], [0.682, 4.208, 17.395], [2.596, 6.827, 9.641], [3.097, 9.676, 15.424], [7.806, 5.889, 13.816], [9.121, 2.457, 15.324], [10.498, 8.959, 14.955], [8.122, 3.793, 12.726], [2.328, 7.29, 17.013], [6.541, 4.371, 16.371], [0.727, 3.179, 20.414], [9.757, 5.828, 18.99], [2.444, 9.232, 17.366], [2.29, 8.541, 13.918], [8.946, 0.432, 13.869], [4.025, 7.356, 16.079], [0.758, 6.723, 16.034], [6.259, 3.144, 13.437], [6.214, 1.148, 16.494], [0.846, 5.417, 13.775], [1.727, 0.583, 14.986], [8.4, 7.317, 16.552]]}, "structure_after_r2SCAN": {"cell_angstrom": [10.5, 10.5, 30.0], "elements": "Si Si Si O O Si O Si O O O O O Si O Si O Si O O O Si O O Si O O O O O Si Si Si O Si Si O Si O O O O Si O Si O O O O O Si Si O O O Si Si O O O Si O O Si O O O O O O O O O O Hf O Hf Hf Hf O O Hf O O O O O O Hf Hf O Hf Hf O O Hf Hf O O Hf Hf Hf O O O Hf O Hf O Hf Hf O O O O O Hf O O Hf O O O O O O O O O O Hf O O O O O Hf O O Hf O O O Hf Sr Sr Sr O O Mg Mg Sr Sr O Mg Mg O O O O O O O Mg Mg Sr O O", "tags": "011111111000010101011101111100100011001111100111110000000001000010010111211122221121122112212122121221212111221211121122111121211211222121222221111111111111111111111111", "positions_angstrom": [[6.223, 4.49, 6.75], [8.206, 2.94, 11.09], [1.471, 1.786, 13.38], [2.981, 1.799, 12.731], [7.364, 10.469, 15.757], [2.687, 5.277, 10.049], [1.273, 4.635, 9.542], [4.392, 6.082, 15.446], [9.51, 7.447, 13.184], [4.187, 0.811, 6.1], [7.568, 8.087, 6.202], [6.368, 3.982, 8.278], [7.666, 4.291, 6.002], [3.928, 5.607, 12.693], [9.73, 7.758, 7.683], [4.264, 0.952, 12.234], [4.166, 2.169, 8.294], [9.551, 0.553, 12.038], [9.373, 4.705, 7.937], [0.478, 1.335, 12.154], [4.158, 9.904, 12.9], [3.186, 8.591, 12.58], [4.89, 8.663, 6.555], [6.796, 7.392, 12.685], [9.663, 7.896, 11.657], [6.29, 5.998, 10.34], [8.517, 7.252, 10.717], [6.533, 8.962, 10.734], [3.679, 10.112, 8.393], [10.27, 10.38, 7.41], [6.925, 9.426, 9.198], [9.988, 9.17, 8.424], [6.169, 7.696, 7.01], [6.127, 0.39, 8.575], [6.924, 7.308, 11.101], [5.842, 4.525, 9.768], [9.416, 6.224, 5.653], [9.2, 7.764, 6.148], [1.067, 3.204, 14.037], [2.63, 5.244, 11.708], [5.128, 4.637, 12.477], [0.561, 7.298, 11.048], [1.687, 8.051, 10.115], [8.571, 9.499, 9.101], [10.389, 3.931, 8.949], [4.073, 7.235, 12.457], [8.521, 1.312, 11.014], [9.438, 3.574, 10.208], [4.165, 4.643, 9.676], [9.796, 9.519, 11.516], [9.216, 4.729, 6.307], [3.746, 9.859, 6.773], [6.428, 7.874, 8.634], [5.076, 3.48, 6.145], [2.205, 9.547, 6.233], [0.645, 10.102, 6.077], [0.906, 2.618, 6.408], [0.977, 9.071, 9.044], [0.717, 1.18, 5.605], [6.679, 3.349, 10.587], [3.995, 2.358, 6.674], [5.842, 6.102, 6.712], [2.51, 2.918, 6.282], [4.596, 0.791, 9.056], [4.312, 0.877, 10.62], [0.59, 2.769, 8.028], [10.373, 3.712, 5.731], [2.566, 8.95, 11.126], [10.183, 8.895, 5.382], [3.353, 5.493, 14.254], [5.647, 1.439, 12.823], [9.05, 5.109, 14.738], [9.434, 5.053, 22.44], [5.927, 5.959, 14.982], [9.521, 5.889, 16.446], [2.759, 3.966, 19.045], [0.685, 0.918, 22.734], [5.934, 8.826, 23.83], [2.43, 3.58, 23.833], [5.934, 10.3, 22.441], [7.888, 4.69, 17.223], [9.416, 2.043, 20.064], [5.933, 2.328, 22.248], [9.888, 1.381, 18.307], [4.006, 6.46, 20.524], [4.182, 2.283, 24.206], [0.683, 2.288, 24.206], [4.173, 1.452, 20.565], [6.058, 2.204, 20.002], [9.433, 3.582, 23.833], [2.435, 10.303, 22.447], [9.473, 7.583, 20.097], [5.93, 3.579, 23.832], [2.343, 1.249, 18.345], [0.684, 7.536, 24.206], [9.436, 8.831, 23.835], [4.139, 10.438, 17.907], [2.434, 2.33, 22.247], [4.281, 4.89, 16.656], [4.183, 0.916, 22.732], [4.181, 6.165, 22.726], [7.8, 9.117, 17.097], [5.936, 7.577, 22.244], [5.953, 6.43, 18.433], [7.679, 2.284, 24.204], [0.681, 10.32, 18.25], [2.363, 6.562, 18.452], [2.301, 2.249, 20.089], [7.684, 7.534, 24.199], [0.683, 6.17, 22.73], [7.411, 5.17, 19.064], [0.679, 4.73, 24.259], [5.568, 4.113, 19.471], [0.738, 0.954, 20.582], [6.537, 2.879, 15.151], [4.182, 4.725, 24.254], [0.91, 5.012, 18.94], [0.754, 6.374, 20.609], [9.439, 2.333, 22.249], [2.434, 8.829, 23.833], [9.835, 9.571, 17.037], [5.541, 1.513, 18.21], [8.259, 8.753, 19.131], [7.641, 0.986, 20.593], [7.682, 4.726, 24.255], [7.805, 6.429, 20.628], [9.436, 10.303, 22.446], [3.586, 9.194, 19.524], [7.928, 3.371, 19.804], [5.932, 5.05, 22.441], [2.414, 7.776, 20.16], [5.817, 9.379, 17.776], [4.185, 7.532, 24.199], [2.432, 7.58, 22.246], [9.444, 7.582, 22.247], [4.172, 0.646, 16.013], [7.682, 6.165, 22.728], [0.646, 8.786, 19.603], [2.43, 5.053, 22.444], [7.683, 0.915, 22.733], [4.186, 9.973, 24.258], [7.682, 9.975, 24.258], [0.686, 9.979, 24.263], [4.252, 5.451, 18.733], [2.422, 2.923, 16.235], [6.747, 9.82, 13.403], [5.974, 8.378, 19.996], [0.489, 4.444, 17.11], [2.606, 6.84, 9.527], [2.912, 9.982, 15.089], [7.716, 6.518, 14.137], [8.99, 2.598, 14.834], [10.385, 9.161, 14.724], [8.189, 3.36, 12.635], [2.13, 7.565, 16.712], [6.344, 4.462, 16.13], [0.46, 3.46, 20.072], [9.54, 6.124, 18.663], [2.188, 9.516, 17.006], [2.159, 8.579, 13.803], [8.942, 0.416, 13.512], [3.877, 7.481, 15.968], [0.581, 6.926, 15.789], [6.246, 3.25, 13.194], [6.024, 1.321, 16.148], [0.735, 5.622, 13.536], [1.467, 0.76, 14.647], [8.208, 7.516, 15.987]]}, "run_times": ["melt and quench of 2 cells with the learned potential PET-MAD, 64 runs (168 atoms): 3,238 to 5,884 s each on 4 vCPUs (AMD EPYC, Intel Xeon).", "r²SCAN relaxation, 128 runs (168 atoms): 125 to 979 s each on 16 vCPUs (AMD EPYC, Intel Xeon).", "HSE06 single point, 4 runs (168 atoms): 448 to 914 s each on 16 vCPUs (AMD EPYC, Intel Xeon)."]}